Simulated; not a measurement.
{"series": "SiOCH(CH3)2*, on the clean faces of conductors", "what_changes": "the face", "about": "These values are gathered from the members' own records, and the series may have further members that aren't given here. A pair of members is compared in the methods that have both. The methods disagree on it if two put it in opposite orders, each by more than any stated margin, and it's otherwise too close to tell if one is within that margin. Signs are counted likewise. A percentage is null where the mean size is within the margin. Agreement between methods doesn't show that they're right.", "quantities": [{"quantity": "the energy of 3 CH4(g) + H2O(g) + SiH4(g) → SiOCH(CH3)2* + 5.5 H2(g), in eV", "methods_and_checks": ["Plane-wave PAW DFT. rev-vdW-DF2 made the structures and vibrations, from starts that learned potentials proposed, and r²SCAN+rVV10, optB88-vdW and RPBE are single points on those structures. optB88-vdW is close kin to rev-vdW-DF2, so their agreement shows little, and RPBE has no dispersion, so it binds large fragments too weakly. A star marks what is adsorbed. Each fragment is alone in its cell on a clean face, where a film that grows is crowded and rough. Energies are electronic, with no zero-point energy unless they say so. Against 9 binding energies of H, O and small molecules on Ru, Rh and Ir, derived from measurements, the mean absolute error was 0.33 eV (29% of the mean size) in rev-vdW-DF2, 0.49 (43%) in r²SCAN+rVV10, 0.33 (29%) in optB88-vdW and 0.29 (25%) in RPBE. In rev-vdW-DF2, all of them were too strong. RPBE's error is mostly that of NH₃ and two alkanes, which it binds too weakly or not at all. In rev-vdW-DF2, 7 differences between them of over 0.2 eV (0.61 on average) were 25% off, and 100% had the right sign. So rev-vdW-DF2 missed our pass mark (0.2 eV and 25%, with differences under 50% off and 85% right in sign). Trends between faces are barely tested. No measured case had a halogen, a precursor or a large ligand, or was on Mo or a compound."], "members": [{"member": "C49-TiSi₂(021)", "rev-vdW-DF2": 0.46, "r²SCAN+rVV10": 0.65, "optB88-vdW": 0.52, "RPBE": 1.67}, {"member": "C54-TiSi₂(111)", "rev-vdW-DF2": 1.04, "r²SCAN+rVV10": 1.38, "optB88-vdW": 1.1, "RPBE": 2.39}, {"member": "C54-TiSi₂(131)", "rev-vdW-DF2": -0.22, "r²SCAN+rVV10": 0.02, "optB88-vdW": -0.24, "RPBE": 1.31}, {"member": "Ti₅Si₃(0001)", "note": "It has no spin in r²SCAN+rVV10, which would make the slab a stronger magnet. Its energy includes rev-vdW-DF2's change with spin less the clean slab's, of -0.01 eV. It had the program's warning on its electronic state: unconfirmed state.", "rev-vdW-DF2": 0.12, "r²SCAN+rVV10": 0.44, "optB88-vdW": 0.11, "RPBE": 1.75}], "agreement": {"margin": 0.05, "all methods but RPBE": {"on_each_member's_sign": {"agree": 3, "disagree": 0, "too_close_to_tell": 1}, "on_each_pair's_order": {"agree": 6, "disagree": 0}}, "all methods": {"on_each_member's_sign": {"agree": 3, "disagree": 1}, "on_each_pair's_order": {"agree": 5, "disagree": 1}}, "r²SCAN+rVV10 against rev-vdW-DF2": {"on_each_member's_sign": {"agree": 3, "disagree": 0, "too_close_to_tell": 1}, "on_each_pair's_order": {"agree": 6, "disagree": 0}, "mean_difference": 0.272, "mean_absolute_difference_as_percent_of_the_mean_size": 59.2, "mean_absolute_difference_in_changes_between_members_as_percent_of_their_mean_size": 12.9}, "optB88-vdW against rev-vdW-DF2": {"on_each_member's_sign": {"agree": 4, "disagree": 0}, "on_each_pair's_order": {"agree": 6, "disagree": 0}, "mean_difference": 0.0225, "mean_absolute_difference_as_percent_of_the_mean_size": 8.2, "mean_absolute_difference_in_changes_between_members_as_percent_of_their_mean_size": 7.5}, "RPBE against rev-vdW-DF2": {"on_each_member's_sign": {"agree": 3, "disagree": 1}, "on_each_pair's_order": {"agree": 5, "disagree": 1}, "mean_difference": 1.43, "mean_absolute_difference_as_percent_of_the_mean_size": 310.9, "mean_absolute_difference_in_changes_between_members_as_percent_of_their_mean_size": 35.0}}}]}